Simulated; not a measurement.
{"formula": "KZnGaBr4", "space_group": "P2_1/m", "property": "relaxed structure and formation energy", "method": {"name": "r²SCAN+rVV10", "program": "dft"}, "notes": ["The hull is built from a list of measured and predicted phases of these elements, in the same method. Most of those were relaxed by a learned potential and then loosely by DFT, which in a few left the potential's cell as it was.", "A label such as Br1 counts that element's sites, in the structure's order.", "The formation energy is relative to bcc K, hcp Zn, α-Ga and solid Br₂.", "Our list of phases has no other structure of this formula, so none was compared.", "The gap of a halide in r²SCAN+rVV10 is typically 25 to 35% too narrow, by our tests."], "values": {"formation_energy_eV_per_atom": -1.141, "energy_above_hull_meV_per_atom": 69, "cohesive_energy_eV_per_atom": 2.79, "band_gap_eV": 3.8, "gap_is_direct": false, "least_direct_gap_eV": 3.97, "density_g_per_cm3": 3.86, "volume_Å3_per_atom": 30.39, "magnetic_order": "none", "dimensions_of_bonding": 3, "is_polar": false, "nearest_neighbours_Å": {"Zn–Br": 2.38, "Ga–Br": 3.06, "K–Br": 3.22}, "neighbours": {"K": "9 Br (6 at 3.22 to 3.38 and 3 at 3.81 to 4.04 Å) and 2 Zn at 3.79 and 3.81 Å", "Zn": "4 Br (1 at 2.38, 1 at 2.39 and 2 at 2.43 Å) [ZnBr₄ tetrahedron, angles 98 to 117°]", "Ga": "6 Br at 3.06 to 3.47 Å [2 more Br at 3.81 Å]", "Br1": "1 Zn at 2.38 Å, 1 Ga at 3.07 Å and 1 K at 3.22 Å", "Br2": "1 Zn at 2.39 Å, 4 K (1 at 3.29, 2 at 3.81 and 1 at 4.04 Å) and 1 Ga at 3.47 Å", "Br3": "1 Zn at 2.43 Å, 2 Ga at 3.06 and 3.26 Å and 2 K at 3.31 and 3.38 Å"}, "shortest_distances_of_other_pairs_Å": {"Zn–Ga": 3.73}, "lowest_mixture_of_other_formulas": [{"formula": "KGaBr3", "space_group": "P2_1/c", "share_of_atoms": 0.357, "formation_energy_eV_per_atom": -1.361, "structure_is_from": "OQMD"}, {"formula": "ZnBr2", "space_group": "I4_1/acd", "share_of_atoms": 0.321, "formation_energy_eV_per_atom": -1.011, "structure_is_from": "the Materials Project"}, {"formula": "K2ZnBr4", "space_group": "P2_1", "share_of_atoms": 0.25, "formation_energy_eV_per_atom": -1.598, "structure_is_from": "the Materials Project"}, {"formula": "Ga", "share_of_atoms": 0.071}], "energy_above_that_mixture_meV_per_atom": 69}, "structure": {"cell": {"a": 7.074, "b": 7.235, "c": 8.759, "beta": 108.39}, "sites": [["K", "2e", 0.2121, 0.25, 0.0445], ["Zn", "2e", 0.7764, 0.25, 0.212], ["Ga", "2e", 0.2525, 0.25, 0.552], ["Br", "2e", 0.5705, 0.25, 0.3809], ["Br", "2e", 0.6118, 0.25, 0.9281], ["Br", "4f", -0.0129, 0.4964, 0.7197]], "relaxed_in": "r²SCAN+rVV10", "before_relaxation": {"source": "a calculated one from the Alexandria database", "space_group": "P2_1/m", "cell": {"a": 7.309, "b": 7.501, "c": 9.093, "beta": 106.23}, "sites": [["K", "2e", 0.2186, 0.25, 0.0426], ["Zn", "2e", 0.7697, 0.25, 0.2117], ["Ga", "2e", 0.2293, 0.25, 0.5269], ["Br", "2e", 0.5587, 0.25, 0.3741], ["Br", "2e", 0.6224, 0.25, 0.94], ["Br", "4f", 0.0009, 0.5006, 0.7224]]}}, "notes_on_the_results": {"notes": ["DFT reaches this structure both by itself and after a learned potential has taken the relaxation's first steps. No distortion of lower symmetry was looked for, except any that an order of spins or orbitals brings, so the crystal may be unstable against one.", "Through its 4 Br, Zn shares an edge with 1 Ga, and corners with 4 Ga. Through its 6 Br, Ga shares edges with 1 Zn and 2 Ga, and corners with 4 Zn. That count leaves out K.", "No moments survive from a start with parallel spins.", "The band gap is indirect, from a point near k = (0, 0.41, 0.5) to the zone-boundary point k = (0, 0, 0.5). The least direct gap lies at the zone-boundary point k = (0, 0, 0.5). Here k is in the reciprocal axes of the conventional cell."], "on_the_method": {"known_error": "On compounds with a large volume per atom in our tests, it missed measured formation enthalpies by 0.06 eV per atom and volumes by 1.7% on average. Its competing phases and elements may have used any of our builds. Put on one zero, their energies agreed within 0.13 meV per atom in nine of ten, but about one magnetic run in fifty ended in another state."}}, "run_times": {"relaxation_and_ground_state": ["The learned potential PET-MAD, first guess at the structure, which DFT may not use (14 atoms): 16 s on 4 vCPUs (AMD EPYC).", "r²SCAN+rVV10 single point, 2 runs (14 atoms, 24 k-points, spin-polarised): 20 to 21 s each on 4 vCPUs (Intel Xeon).", "r²SCAN+rVV10 relaxation, 4 runs (14 atoms): from 7 s (16 k-points, 4 steps) to 31 s (24 k-points, 8 steps) on 16 vCPUs (Intel Xeon), summing to 60 s.", "r²SCAN+rVV10 single point with band energies, 3 runs (14 atoms, 24 k-points): from 9 s (bands at 46 k-points) to 13 s (bands at 75 k-points) on 16 vCPUs (Intel Xeon), summing to 31 s.", "Together these used 28 vCPU-minutes."]}}